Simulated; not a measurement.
{"formula": "BiNbO4", "space_group": "P-1", "property": "a calculation that gave no result", "of": {"calculation": "a search for hops in a learned potential", "settings": {"ion": "Bi", "by": "vacancy"}}, "method": {"name": "a search for hops in a learned potential, for the crystal as relaxed in r²SCAN", "program": "UPET 0.3.1, and the DFT code"}, "notes": ["The remaining notes are on the crystal's structure and ground state.", "A real form can lie above another if it is made at high pressure or temperature. DFT can also misrank two forms, as r²SCAN puts rutile above anatase, and hcp Co above bcc.", "With spin–orbit coupling a gap in r²SCAN is usually too narrow, so it needn't be nearer the real one than the gap without."], "caution": "The crystal's structure or ground state is in some doubt; see the notes after the results.", "structure": {"cell": {"a": 5.543, "b": 7.651, "c": 7.973, "alpha": 77.79, "beta": 89.74, "gamma": 92.86}, "sites": [["Bi", "2i", 0.2169, 0.1667, 0.1264], ["Bi", "2i", 0.2651, 0.1219, 0.6282], ["Nb", "2i", 0.255, 0.6747, 0.1779], ["Nb", "2i", 0.2768, 0.6554, 0.6783], ["O", "2i", 0.0386, 0.8442, 0.6472], ["O", "2i", 0.0626, 0.4534, 0.7177], ["O", "2i", 0.0586, 0.894, 0.1765], ["O", "2i", 0.2011, 0.6704, 0.9515], ["O", "2i", 0.3434, 0.6808, 0.4472], ["O", "2i", 0.4209, 0.448, 0.2286], ["O", "2i", 0.4599, 0.1701, 0.8612], ["O", "2i", 0.4943, 0.104, 0.3219]], "relaxed_in": "r²SCAN", "starting_structure": "a measured one from the Crystallography Open Database"}, "ground_state": {"method": "r²SCAN", "program": "dft", "energy_above_hull_meV_per_atom": 8, "magnetic_order": "none"}, "notes_on_the_results": {"notes": ["No barrier is given for Bi by vacancies, since the search in the learned potential failed to reach the saddle of a hop that may decide the barrier, and a second search, in PET-OMat, gave no sound path either. So DFT had no sound path to calculate. The search ran in the learned potential PET-MAD, in a supercell of 48 atoms that repeats every 9.2 Å, with the crystal's lattice held. The vacancy and its saddles were then relaxed again in a cell of 288 atoms (16.7 Å), whose energies are given. The potential has no notion of charge. The vacancy is lowest at Bi2. It is 0.01 eV higher at Bi1. Energies are counted from the vacancy's lowest form. The vacancy's lowest hops are one from Bi1 to Bi1, of 4.83 Å, with its saddle at 2.04 eV (1.62 in the smaller cell); one from Bi2 to Bi2, of 4.06 Å along [−2 1 1], at 2.11 eV (2.84 in the smaller cell); one from Bi2 to Bi1, of 3.95 Å, at 2.41 eV; one from Bi1 to Bi1, of 5.72 Å, at 4.83 eV; one from Bi1 to Bi1, of 5.83 Å, at 6.33 eV (3.94 in the smaller cell). Of 13 candidate hops, 5 were followed to a saddle. As the potential relaxes them, without DFT, the hops that it followed to a saddle cross the crystal along c at 2.41 eV, which is at best an upper limit. That figure doesn't count as a value. Halfway along, and roughly relaxed by the potential in the smaller cell, 2 hops whose saddles weren't reached lie at 1.37 eV and 1.43 eV. The search broke down there, so that is no result. Their bands had their highest images at 43.19 eV and 71.54 eV when given up, which is no result either. The search was then repeated with PET-OMat as the potential. As the potential relaxes them, without DFT, the hops that it followed to a saddle cross the crystal along c at 2.44 eV, which is at best an upper limit. That figure doesn't count as a value. Halfway along, and roughly relaxed by the potential in the smaller cell, 2 hops whose saddles weren't reached lie at 1.70 eV and 1.77 eV. The search broke down there, so that is no result. Their bands had their highest images at 23.27 eV and 41.72 eV when given up, which is no result either. Every barrier, place, length and energy here, but the perfect crystal's, comes from structures that the learned potential relaxed and DFT didn't. Fixed settings of the search for hops, unless a run says otherwise: BFGS relaxes the defect's forms to 0.015 eV/Å or for 150 steps, whichever comes first. Each hop is first relaxed halfway along, in up to 5 of the roomiest ways past the atoms in between. Only hops that may bear on a barrier, and a few more, get a band, by one of those ways. Another way gets one only if its middle lies below that band's top, so a lower way can be missed. A band starts with 5 to 9 images between its ends, and has springs of 1 eV/Å² and the improved tangent. FIRE moves it to 0.3 eV/Å or for 25 steps, and then, with its top image climbing and looser limits for the others, to 0.04 eV/Å or for 80 steps. A band that passes a resting place is split there. A top image that hasn't settled is then moved on its own, by BFGS. A hop is given up if its ends relax to other places, if over 0.12 eV/Å is left on its top image, or if an atom jumps over 2.2 Å between images. In a larger cell BFGS relaxes each form and saddle to 0.01 eV/Å or for 110 steps, with a saddle kept from moving along its band. Any band still running 120 minutes into the search is stopped, and so is any relaxation at 180 minutes. Within one search, any second potential only recalculates the energies, with no atom moved, and its figures aren't given here.", "The remaining notes are on the crystal's structure and ground state.", "The crystal lies 8 meV per atom above another structure of this formula, a measured one (COD 1532718) in space group Pnna.", "Without spin–orbit coupling, a wide gap in r²SCAN of an oxide of Bi is typically within about 10% of the measured edge of absorption."]}, "run_times": {"this_calculation": ["The learned potential PET-MAD, relaxations and nudged elastic bands for a vacancy's hops, then single points of the smaller cell in PET-OMat (47 atoms, at least 5 paths, minima and saddles relaxed again with 287 atoms): 32 min on 16 vCPUs (AMD EPYC).", "The learned potential PET-OMat, relaxations and nudged elastic bands for a vacancy's hops, then single points of the smaller cell in PET-MAD (47 atoms, at least 7 paths, minima and saddles relaxed again with 287 atoms): 16 min on 16 vCPUs (Intel Xeon).", "Together these used 13 vCPU-hours."]}}